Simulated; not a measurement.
{"title": "The residual resistivity of RuAl (CsCl type) with Hf on sites of Al, 11.8 for each 100 of all its sites, which is 24% of its Al sites", "composition, at.%": {"Ru": 50.0, "Al": 38.2, "Hf": 11.8}, "the perfect crystal": "RuAl (CsCl type), Pm-3m (221)", "series": ["The residual resistivity of RuAl (CsCl type) with Hf on sites of Al", "The residual resistivity of RuAl (CsCl type) with defects, about 12 for each 100 of all the crystal's sites", "The residual resistivity of aluminides with Hf on sites of Al, about 12 for each 100 of all the crystal's sites"], "method": "The Kubo–Greenwood formula, summed by our own script on the levels and velocities of plane-wave PAW DFT in VASP 6.6.1, in r²SCAN, PBEsol and LDA, all on structures that PBEsol relaxed at 400 eV on 2×2×2 k-points. Each method has one self-consistent run on each cell, on 8 other inequivalent k-points, at 400 eV, with a Gaussian smearing of 0.1 eV and the PBE PAW datasets Al, Ru and Hf_pv. The runs have no spin, and no moments were tried. A periodic cell conducts perfectly by itself, so each one's conductivity, as a mean over directions, was summed with an added scattering rate η of 0.1 to 0.5 eV (a Lorentzian's half width), and fitted to 1/(ρ + aη) + cη. The result is the cells' mean ρ, and the extrapolation is our own. The atoms are at rest, so it leaves out phonons, as well as grain boundaries, surfaces, spin–orbit coupling and localisation beyond the cell.", "structures found by": "Three supercells of different shapes each had 106 Ru and 106 Al sites. In each, 25 random Al atoms were replaced by Hf. Each cell was shaken and relaxed on the learned potential PET-MAD, and PBEsol then relaxed its atoms and its cell. The disorder is frozen in, and wasn't annealed. We didn't calculate whether the crystal would hold so much, or would hold it in this form, so a real film may instead have other defects, clusters or a second phase.", "our tests": "We compared about 680 of our results with about 3 defects for each 100 sites, in PBEsol, with the dilute limit by another method and program, which they needn't match exactly. In hosts with ample carriers, about 530 defects with no spin gave a median of 0.99 times that limit, with four fifths between 0.78 and 1.22 times, and all between 0.3 and 2.5. Another 70 weak scatterers, whose limit is under 5 µΩ·cm, gave 0.8 to 2.3 times, and 34 that were run with spin 0.2 to 1.9. In semimetals and other hosts with few carriers, 46 gave 0.1 to 3.3 times. That leaves out the cases that we call unresolved and ten whose guests lay in another place, and no larger amount was compared. The functionals share these errors, so their spread is no bound on them.", "lab check": "This method narrowly passed its lab check on crystals. r²SCAN (or PBEsol, for three with moments) was off by a factor of 1.32 on average, where our limit for passing is 1.35, against the measured residual resistivities of 21 crystals with 2 to 26% of vacancies or solutes. It gave 0.6 to 1.3 times the measured value, but 3.5 times for one nitride whose perfect crystal is unstable. It put in the right order all ten pairs that differ only in amount, and whose measured values differ by over 20%. None had interstitials or exchanged atoms, and none was of NiAl, TiN, Ru, Mo, Rh or Ir.", "results": {"r²SCAN": {"the residual resistivity, in µΩ·cm": 40.4, "the same from each cell alone, µΩ·cm": [38.9, 42.1, 40.2], "the same from η of 0.2 to 0.6 eV, µΩ·cm": 42.7, "the same for the perfect crystal, which should give zero, µΩ·cm": 0.2, "states at the Fermi level, per eV and atom": 0.72, "the perfect crystal's states there": 0.78}, "PBEsol": {"the residual resistivity, in µΩ·cm": 41.7, "the same from each cell alone, µΩ·cm": [41.2, 43.2, 40.7], "the same from η of 0.2 to 0.6 eV, µΩ·cm": 43.9, "the same for the perfect crystal, which should give zero, µΩ·cm": 0.2, "states at the Fermi level, per eV and atom": 0.78, "the perfect crystal's states there": 0.81}, "LDA": {"the residual resistivity, in µΩ·cm": 42.2, "the same from each cell alone, µΩ·cm": [41.7, 43.5, 41.2], "the same from η of 0.2 to 0.6 eV, µΩ·cm": 44.4, "the same for the perfect crystal, which should give zero, µΩ·cm": 0.2, "states at the Fermi level, per eV and atom": 0.77, "the perfect crystal's states there": 0.81}}, "the methods' range, as % of their mean": 4, "the resistivity over the number of defects for each 100 of all the sites, µΩ·cm": {"r²SCAN": 3.4, "PBEsol": 3.5, "LDA": 3.6}, "the relaxed cells, in PBEsol": {"density, g/cm³": 9.71, "the perfect crystal's density, g/cm³": 8.06, "swelling over the perfect crystal with as many sites, % by volume (unsure by 0.5 points or more)": 6.2, "the largest principal strain of any cell against the perfect crystal, at equal volumes, % (unsure by up to 2 points)": 0.1, "rms move of the atoms from their sites, Å": 0.07, "shortest and typical distance from an atom of the first element to the nearest of the second, Å": {"Hf–Hf": [3.06, 3.14], "Hf–Al": [2.92, 2.99], "Hf–Ru": [2.58, 2.63], "Al–Al": [2.92, 2.99], "Al–Ru": [2.54, 2.58], "Ru–Ru": [2.83, 2.94]}}, "the first cell": {"vectors, Å": [[-0.002, -12.16, 6.082], [3.031, -6.069, -12.142], [15.18, 3.042, 3.038]], "atoms, Å": [["Al", 4.58, -10.65, -7.63], ["Al", 4.6, -16.7, -4.52], ["Al", 4.59, -13.68, -4.54], ["Al", 4.54, -10.62, -1.47], ["Al", 4.52, -10.59, 1.51], ["Al", 4.51, -10.6, 4.54], ["Al", 4.57, -7.62, -4.52], ["Al", 4.55, -7.62, -1.44], ["Al", 4.51, -7.62, 1.51], ["Al", 4.54, -7.62, 4.52], ["Al", 4.56, -4.56, -7.64], ["Al", 4.55, -4.61, 1.53], ["Al", 7.58, -10.67, -7.63], ["Al", 4.53, -13.63, 1.52], ["Al", 4.55, -1.5, 1.52], ["Al", 7.59, -16.68, -4.54], ["Al", 7.57, -13.7, -4.54], ["Al", 7.6, -13.67, -1.51], ["Al", 7.6, -10.63, -4.55], ["Al", 7.6, -10.58, -1.48], ["Al", 7.6, -10.58, 1.54], ["Al", 7.61, -7.59, -7.61], ["Al", 7.62, -7.61, -1.47], ["Al", 7.6, -7.6, 1.54], ["Al", 7.56, -7.61, 4.54], ["Al", 7.6, -4.57, -7.6], ["Al", 7.6, -4.6, -1.47], ["Al", 7.62, -4.57, 1.54], ["Al", 7.61, -1.48, -1.48], ["Al", 10.64, -7.59, -7.64], ["Al", 10.64, -16.69, -4.52], ["Al", 10.64, -13.67, -1.51], ["Al", 10.62, -10.64, -4.55], ["Al", 10.65, -10.62, 1.53], ["Al", 10.64, -10.58, 4.53], ["Al", 10.63, -7.58, -4.56], ["Al", 10.64, -7.59, -1.45], ["Al", 10.66, -7.58, 1.51], ["Al", 10.62, -7.61, 4.49], ["Al", 13.66, -13.69, -4.54], ["Al", 10.67, -4.56, -7.62], ["Al", 10.67, -4.56, -4.54], ["Al", 10.65, -4.62, -1.49], ["Al", 10.62, -4.6, 1.49], ["Al", 10.62, -4.61, 4.55], ["Al", 10.65, -1.51, -1.52], ["Al", 10.64, -1.53, 1.5], ["Al", 13.64, -7.57, -7.58], ["Al", 10.63, 1.56, 1.52], ["Al", 13.64, -13.7, -1.48], ["Al", 13.65, -10.58, -1.5], ["Al", 13.63, -10.58, 1.54], ["Al", 13.64, -10.55, 4.58], ["Al", 13.64, -7.56, -4.58], ["Al", 13.62, -7.57, -1.48], ["Al", 13.63, -7.58, 1.59], ["Al", 13.66, -7.61, 4.52], ["Al", 13.67, -7.61, 7.59], ["Al", 13.64, -4.55, -7.59], ["Al", 13.61, -4.57, -4.57], ["Al", 13.62, -4.61, -1.47], ["Al", 13.62, -4.59, 1.55], ["Al", 13.67, -4.59, 4.54], ["Al", 13.64, -1.54, -4.54], ["Al", 13.62, -1.51, -1.51], ["Al", 16.67, -4.55, -7.62], ["Al", 16.66, -13.67, -1.51], ["Al", 16.64, -10.61, 1.54], ["Al", 1.48, -13.62, 1.5], ["Al", 16.66, -7.59, -1.47], ["Al", 1.47, -10.62, -1.46], ["Al", 1.52, -10.61, 1.47], ["Al", 1.54, -10.63, 4.55], ["Al", 16.66, -4.54, -4.58], ["Al", 1.5, -7.65, -1.49], ["Al", 1.53, -7.66, 1.53], ["Al", 4.59, -13.72, -7.59], ["Al", 1.5, -4.57, -1.49], ["Al", 1.54, -4.59, 1.53], ["Al", 1.51, -1.43, -1.5], ["Al", 4.58, -7.55, -10.63], ["Ru", 0.09, -6.12, 3.01], ["Ru", 3.06, -18.16, -6.01], ["Ru", 3.1, -15.26, -6.05], ["Ru", 3.07, -15.22, -3.06], ["Ru", 3.08, -12.18, -6.08], ["Ru", 2.98, -12.1, -2.97], ["Ru", 3.0, -12.11, 0.03], ["Ru", 2.99, -12.1, 2.99], ["Ru", 3.06, -9.09, -9.16], ["Ru", 3.05, -9.12, -6.07], ["Ru", 3.04, -9.13, -2.94], ["Ru", 3.03, -9.12, 0.0], ["Ru", 3.03, -9.12, 3.04], ["Ru", 3.02, -6.08, -9.2], ["Ru", 3.01, -6.09, -6.08], ["Ru", 3.01, -6.13, -2.98], ["Ru", 2.97, -6.13, 0.06], ["Ru", 3.04, -6.1, 3.04], ["Ru", 2.99, -2.98, -6.07], ["Ru", 2.98, -2.97, -3.01], ["Ru", 2.98, -3.03, 0.07], ["Ru", 3.0, 0.07, 0.04], ["Ru", 6.08, -15.19, -6.07], ["Ru", 6.11, -15.21, -3.04], ["Ru", 6.11, -12.2, -6.1], ["Ru", 6.16, -12.14, -3.01], ["Ru", 6.07, -12.05, 0.01], ["Ru", 6.01, -12.07, 3.01], ["Ru", 6.12, -9.15, -9.15], ["Ru", 6.12, -9.17, -6.13], ["Ru", 6.07, -9.12, -2.93], ["Ru", 6.07, -9.11, 0.03], ["Ru", 6.03, -9.08, 3.0], ["Ru", 5.99, -9.12, 6.07], ["Ru", 6.12, -6.04, -9.15], ["Ru", 6.11, -6.07, -6.11], ["Ru", 6.08, -6.13, -2.97], ["Ru", 6.12, -6.13, 0.07], ["Ru", 6.03, -6.13, 3.0], ["Ru", 6.1, -3.04, -6.12], ["Ru", 6.09, -3.02, -2.98], ["Ru", 6.1, -3.07, 0.05], ["Ru", 5.99, -3.05, 3.02], ["Ru", 6.04, 0.07, 0.05], ["Ru", 9.07, -15.22, -2.98], ["Ru", 9.02, -12.16, -6.07], ["Ru", 9.03, -12.14, -3.02], ["Ru", 9.08, -12.12, 0.0], ["Ru", 9.16, -12.12, 3.07], ["Ru", 9.12, -9.13, -6.09], ["Ru", 9.13, -9.12, -3.01], ["Ru", 9.09, -9.07, 0.06], ["Ru", 9.15, -9.07, 3.0], ["Ru", 9.18, -9.11, 6.07], ["Ru", 9.08, -6.03, -9.08], ["Ru", 9.19, -6.09, -6.13], ["Ru", 9.18, -6.1, -2.96], ["Ru", 9.1, -6.08, 0.02], ["Ru", 9.14, -6.12, 3.0], ["Ru", 9.15, -3.04, -6.15], ["Ru", 9.14, -3.04, -2.93], ["Ru", 9.14, -3.08, -0.03], ["Ru", 9.2, -3.05, 3.04], ["Ru", 9.19, 0.02, 0.0], ["Ru", 12.18, -15.21, -3.0], ["Ru", 12.17, -12.21, -6.12], ["Ru", 12.18, -12.19, -2.98], ["Ru", 12.22, -12.13, 0.01], ["Ru", 12.19, -12.1, 3.1], ["Ru", 12.13, -9.04, -6.09], ["Ru", 12.13, -9.02, -3.03], ["Ru", 12.17, -9.07, 0.06], ["Ru", 12.13, -9.11, 3.04], ["Ru", 12.1, -9.05, 6.04], ["Ru", 12.19, -6.04, -9.09], ["Ru", 12.12, -6.08, -6.08], ["Ru", 12.13, -6.08, -3.03], ["Ru", 12.14, -6.08, 0.03], ["Ru", 12.13, -6.07, 3.05], ["Ru", 12.13, -6.15, 6.01], ["Ru", 12.17, -3.07, -6.1], ["Ru", 12.18, -3.09, -2.97], ["Ru", 12.09, -3.09, -0.04], ["Ru", 12.08, -3.11, 3.04], ["Ru", 12.08, 0.04, -0.06], ["Ru", 12.06, 0.02, 3.04], ["Ru", 15.13, -15.14, -2.98], ["Ru", 15.14, -12.22, -3.0], ["Ru", 15.06, -12.14, 0.01], ["Ru", 15.08, -12.08, 3.04], ["Ru", 15.12, -9.13, -6.12], ["Ru", 15.12, -9.07, -2.99], ["Ru", 15.13, -9.07, 0.06], ["Ru", 15.16, -9.11, 3.05], ["Ru", 15.22, -9.05, 6.04], ["Ru", 15.12, -6.02, -6.08], ["Ru", 15.07, -6.07, -3.03], ["Ru", 15.11, -6.13, 0.08], ["Ru", 15.16, -6.07, 3.05], ["Ru", 15.23, -6.15, 6.02], ["Ru", 15.13, -3.07, -6.12], ["Ru", 15.07, -3.07, -3.05], ["Ru", 15.13, -3.11, 0.03], ["Ru", 15.23, -3.11, 3.04], ["Ru", 15.17, 0.09, 0.0], ["Ru", 15.26, 0.04, 3.04], ["Hf", 4.56, -13.64, -1.52], ["Hf", 4.58, -10.65, -4.53], ["Hf", 4.58, -7.59, -7.63], ["Hf", 4.55, -4.55, -4.58], ["Hf", 4.53, -4.61, -1.42], ["Hf", 4.53, -1.44, -1.48], ["Hf", 7.59, -10.6, 4.56], ["Hf", 7.61, -7.65, -4.55], ["Hf", 10.6, -13.68, -4.54], ["Hf", 7.7, -4.56, -4.53], ["Hf", 7.59, -4.58, 4.52], ["Hf", 7.56, -13.6, 1.53], ["Hf", 7.62, -1.51, 1.54], ["Hf", 10.64, -10.61, -1.49], ["Hf", 10.7, -1.52, -4.54], ["Hf", 13.6, -10.64, -4.55], ["Hf", 16.74, -10.71, -4.6], ["Hf", 13.63, -1.55, 1.46], ["Hf", 13.66, -1.53, 4.53], ["Hf", 13.64, 1.61, 1.53], ["Hf", 16.68, -10.64, -1.46], ["Hf", 16.68, -7.55, -4.51], ["Hf", 16.65, -4.63, -1.5], ["Hf", 16.65, -1.5, -4.62], ["Hf", 1.41, -4.52, -4.51]]}, "run_times": ["relaxations with the learned potential PET-MAD, and not DFT, 4 runs (212 atoms): 25 to 30 s each on 4 vCPUs (AMD EPYC).", "PBEsol relaxation, in VASP, 4 runs (212 atoms): 563 to 2,579 s each on 32 vCPUs (AMD EPYC, Intel Xeon).", "r²SCAN single point with optical matrix elements, in VASP, 6 runs (212 atoms): 1,900 to 5,032 s each on 32 vCPUs (AMD EPYC, Intel Xeon).", "PBEsol single point with optical matrix elements, in VASP, 6 runs (212 atoms): 965 to 8,519 s each on 32 vCPUs (AMD EPYC, Intel Xeon).", "LDA single point with optical matrix elements, in VASP, 6 runs (212 atoms): 1,950 to 3,223 s each on 32 vCPUs (AMD EPYC)."]}